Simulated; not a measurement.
{"material": "amorphous As₂₂Te₆₆Se₁₂", "nominal_atomic_percent": {"As": 22.0, "Se": 12.0, "Te": 66.0}, "how_its_cells_were_made": "A learned potential (a NEP) cooled 6 melts of about 100 atoms (starting temperature 1200 K) at 0.7 K/ps, under 0.3 GPa, and another, PET-MAD, annealed them. VASP, in r²SCAN+rVV10 without spin, then relaxed each glass's atoms and volume at 0 K. The melts were cooled under a load, which was chosen to bring six trial glasses near their measured densities. So fast a quench leaves more disorder than a real glass has, and the composition may really crystallise or unmix.", "cell": "Number 4 of 6. One cell's values scatter about the glass's.", "atoms_in_the_cell": {"As": 22, "Se": 12, "Te": 66}, "structure": {"method": "A learned potential's quench, last relaxed in r²SCAN+rVV10 by our DFT code.", "cubic_cell_side_angstrom": 15.01, "positions_angstrom": {"As": [[9.18, 0.59, 8.41], [5.61, 14.8, 14.76], [5.18, 2.17, 3.02], [11.18, 6.92, 10.6], [11.36, 12.35, 14.89], [11.22, 11.17, 9.03], [13.52, 14.99, 0.35], [3.76, 11.69, 14.03], [3.54, 3.15, 5.85], [0.61, 14.18, 12.79], [6.45, 14.38, 6.37], [4.4, 3.31, 14.39], [8.67, 9.75, 3.81], [1.48, 9.29, 14.63], [11.42, 1.28, 0.75], [1.75, 5.84, 13.49], [0.03, 1.56, 10.28], [1.17, 7.22, 6.82], [0.42, 4.81, 9.06], [9.84, 8.59, 11.82], [3.89, 9.87, 7.6], [11.99, 9.78, 12.35]], "Se": [[7.22, 1.22, 2.3], [13.85, 14.66, 11.18], [13.7, 5.98, 4.3], [4.85, 13.46, 12.81], [11.21, 2.07, 13.43], [2.45, 1.17, 4.79], [12.91, 9.86, 10.14], [5.83, 2.71, 5.31], [2.37, 6.09, 9.76], [14.23, 6.71, 8.17], [1.64, 9.18, 8.19], [8.21, 5.98, 14.59]], "Te": [[12.12, 2.15, 4.92], [3.93, 13.59, 6.1], [11.91, 10.13, 6.65], [13.16, 6.82, 12.41], [9.69, 14.31, 0.47], [6.27, 1.93, 13.29], [11.56, 3.23, 7.42], [5.6, 4.5, 1.66], [11.69, 4.83, 14.0], [2.16, 1.02, 11.72], [14.07, 4.24, 11.24], [10.15, 11.83, 3.28], [13.99, 11.84, 3.16], [6.59, 13.46, 3.83], [11.49, 8.11, 3.28], [7.46, 5.51, 12.21], [9.07, 9.73, 9.63], [5.45, 0.71, 9.19], [9.88, 4.66, 11.17], [14.57, 11.94, 7.41], [6.35, 10.8, 4.66], [0.72, 1.02, 7.73], [2.41, 13.02, 0.86], [13.44, 4.12, 1.06], [5.56, 6.02, 6.99], [11.33, 12.43, 12.24], [9.38, 8.89, 6.21], [5.64, 8.18, 8.68], [7.56, 2.56, 9.05], [14.58, 11.05, 13.99], [9.86, 0.58, 4.55], [0.06, 7.62, 1.05], [7.59, 11.89, 13.65], [10.74, 13.15, 5.66], [3.1, 10.7, 2.41], [3.35, 4.69, 11.67], [3.57, 6.9, 0.09], [3.34, 0.98, 0.39], [1.3, 11.76, 11.93], [1.02, 2.68, 3.18], [9.81, 0.06, 12.42], [11.13, 1.06, 10.1], [14.96, 4.05, 5.4], [5.1, 8.34, 13.15], [7.35, 12.15, 7.46], [0.02, 8.22, 4.65], [3.66, 2.78, 8.46], [3.59, 7.97, 4.07], [2.86, 13.6, 8.67], [5.79, 11.31, 0.89], [6.26, 7.07, 4.53], [8.82, 5.01, 4.83], [14.88, 2.19, 14.71], [13.59, 14.45, 6.74], [10.62, 5.8, 6.71], [2.76, 5.46, 2.94], [6.64, 8.55, 0.43], [4.19, 11.3, 9.76], [12.43, 8.54, 0.71], [7.96, 13.68, 9.78], [1.03, 11.53, 4.95], [8.2, 3.52, 0.96], [10.06, 5.73, 2.42], [9.54, 10.45, 0.08], [1.45, 8.11, 12.19], [14.13, 14.66, 2.91]]}}, "density": {"method": "The volume that VASP's r²SCAN+rVV10 gave after the learned potential's quench.", "known_error": "It was about 4% under the measured density in 32 chalcogenide glasses and films.", "g_per_cm3": 5.41}, "thermal_conductivity": {"method": "Calculated by the harmonic theory of Allen and Feldman, in r²SCAN+rVV10 without spin, by our plane-wave PAW DFT code. That relaxed the cell's atoms again at its volume, to 0.003 eV/Å, and found its force constants by perturbation theory, at 300 eV and Γ. They were interpolated to 4×4×4 wavevectors. The long-ranged forces of the Born charges are left out in this cell, and the levels there are smeared by 0.05 eV. A mode's diffusivity sums its couplings to the others by the heat flux, and we gave that sum's delta function a Gaussian's standard deviation of 0.28 meV, which is four spacings of the lower half of the modes. The modes have Bose–Einstein statistics, and the structure is frozen at every temperature. Anharmonicity, the long free paths of sound waves, any electrons' heat and a film's interfaces are left out.", "known_error": "It usually reads low, and it failed its check on changes. For about 35 chalcogenide glasses and films at room temperature, it gave a median of about 0.75 of the measured value, and 0.6 to 1.15 for eight in ten. Most bulk selenides read about 0.7, as did Ge₂Sb₂Te₅, the best-measured film, while one laboratory's films and two Te-rich glasses mostly read high. It followed the changes among bulk Ge–Ga–Se glasses, but among like tellurides it did worse than assuming none. Other temperatures are unchecked, and many such glasses soften or crystallise below 600 K.", "at_300_k_w_per_m_k": 0.129, "along_x_y_and_z_at_300_k_w_per_m_k": [0.121, 0.154, 0.113], "by_temperature_w_per_m_k": {"100 K": 0.123, "150 K": 0.127, "200 K": 0.128, "250 K": 0.129, "300 K": 0.129, "400 K": 0.13, "500 K": 0.13, "600 K": 0.13}, "notes_on_the_results": {"cautions": ["Its response to a field was very uneven, or off by over 10% by the program's estimate, so it was run again without the field."]}}, "run_times": ["r²SCAN+rVV10 relaxation, perturbation theory with a field and Allen–Feldman sums in our DFT code (100 atoms): 3,234 s on 16 vCPUs (AMD EPYC).", "r²SCAN+rVV10 relaxation, perturbation theory and Allen–Feldman sums in our DFT code (100 atoms): 3,557 s on 16 vCPUs (AMD EPYC)."]}